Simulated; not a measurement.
{"formula": "Sc2RhIn", "space_group": "P4/mmm", "property": "relaxed structure and formation energy", "method": {"name": "r²SCAN", "program": "dft", "known_error": "On alloys and other crystals with few anions or none in our tests, it missed measured formation enthalpies by 0.05 eV per atom and volumes by 1.5% on average. Its competing phases and elements may have used any of our builds. Put on one zero, their energies agreed within 0.13 meV per atom in nine of ten, but about one magnetic run in fifty ended in another state."}, "notes": ["A learned potential took the relaxation's first steps, and DFT finished it. No distortion of lower symmetry was looked for, except any that an order of spins or orbitals brings, so the crystal may be unstable against one.", "The hull is built from a list of measured and predicted phases of these elements, in the same method. Most of those were relaxed by a learned potential and then loosely by DFT, which in a few left the potential's cell as it was.", "In our tests the cohesive energies of 22 transition metals missed by 0.4 eV per atom on average, and a compound carries its elements' errors in proportion.", "The states at the Fermi level are averaged over about 0.1 eV.", "The formation energy is relative to hcp Sc (ferromagnetic in r²SCAN, unlike the real metal; the moments lower that metal by about 40 meV per Sc atom), fcc Rh and tetragonal In.", "Our list of phases has no other structure of this formula, so none was compared."], "values": {"formation_energy_eV_per_atom": -0.788, "energy_above_hull_meV_per_atom": 30, "cohesive_energy_eV_per_atom": 4.76, "band_gap_eV": 0.0, "states_at_fermi_level_per_eV_per_atom": 0.62, "unenhanced_sommerfeld_coefficient_mJ_per_K2_per_mol_of_atoms": 1.46, "density_g_per_cm3": 6.52, "volume_Å3_per_atom": 19.58, "magnetic_order": "none", "dimensions_of_bonding": 3, "is_polar": false, "nearest_neighbours_Å": {"Sc–Rh": 2.78, "Sc–In": 3.16}, "neighbours": {"Sc": "4 Rh at 2.78 Å, 4 In at 3.16 Å and 5 Sc (4 at 3.21 and 1 at 3.22 Å)", "Rh": "8 Sc at 2.78 Å and 4 Rh at 3.21 Å [distorted cuboctahedron]", "In": "8 Sc at 3.16 Å and 4 In at 3.21 Å [cuboctahedron]"}, "shortest_distances_of_other_pairs_Å": {"Rh–In": 3.81}, "lowest_mixture_of_other_formulas": [{"formula": "Sc11Rh4In9", "space_group": "Cmmm", "share_of_atoms": 0.545, "formation_energy_eV_per_atom": -0.753, "structure_is_from": "Alexandria"}, {"formula": "ScRh", "space_group": "Pm-3m", "share_of_atoms": 0.318, "formation_energy_eV_per_atom": -1.075, "structure_is_from": "the Materials Project"}, {"formula": "Sc2In", "space_group": "P6_3/mmc", "share_of_atoms": 0.136, "formation_energy_eV_per_atom": -0.477, "structure_is_from": "the Materials Project"}], "energy_above_that_mixture_meV_per_atom": 30}, "structure": {"cell": {"a": 3.208, "c": 7.611}, "sites": [["Sc", "2g", 0, 0, 0.2118], ["Rh", "1c", 0.5, 0.5, 0], ["In", "1d", 0.5, 0.5, 0.5]], "relaxed_in": "r²SCAN", "before_relaxation": {"source": "a calculated one, made by putting other elements into a structure from the Materials Project or the Crystallography Open Database and relaxing it with the learned potential PET-OMat", "space_group": "P4/mmm", "cell": {"a": 3.254, "c": 7.463}, "sites": [["Sc", "2g", 0, 0, 0.2175], ["Rh", "1c", 0.5, 0.5, 0], ["In", "1d", 0.5, 0.5, 0.5]]}}, "notes_on_the_results": {"notes": ["The relaxed crystal is itself among the listed phases, one from Alexandria.", "No lower state came from starting with parallel or opposed spins."]}, "run_times": {"relaxation_and_ground_state": ["The learned potential PET-MAD, first guess at the structure, which DFT may not use (4 atoms): 17 s on 4 vCPUs (AMD EPYC).", "r²SCAN single point, 11 runs: from 5 s (4 atoms, 100 k-points, spin-polarised) to 19 s (8 atoms, 256 k-points, spin-polarised, light settings) on 4 vCPUs (AMD EPYC), summing to 99 s.", "r²SCAN relaxation (4 atoms, 486 k-points, 4 steps): 10 s on 4 vCPUs (AMD EPYC).", "r²SCAN relaxation (4 atoms, 2,700 k-points, 5 steps): 11 s on 16 vCPUs (AMD EPYC).", "r²SCAN single point with band energies (4 atoms, 576 k-points, bands at 234 k-points): 11 s on 4 vCPUs (AMD EPYC).", "Together these used 12 vCPU-minutes."]}}